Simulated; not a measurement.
{"material": "Fddd TiGe₂(111) on Pm-3m NiAl(110)", "family": "joints between two conductors", "design": {"substrate": "NiAl", "film": "TiGe2", "fit": 1}, "method": "One abrupt interface between two stoichiometric slabs in vacuum, at 0 K, with the film strained to the substrate. Indices are on the axes of each space group's standard setting. Each crystal was relaxed beforehand in r²SCAN+rVV10 in VASP. The learned potential PET-MAD ranked its faces and endings, and with D3 chose the arrangement, and but for magnetic metals and some other magnets set the film's thinning and inner displacements and each slab's far face, which DFT holds as they are. r²SCAN+rVV10 in our DFT code (PAW, 480 eV, dipole correction) relaxed up to 6 Å on each side of the interface, and the same atoms of each slab alone, for up to three pairs of endings. The values are those of the pair with the highest work of separation less the cost of its two cuts, which is the potential's less what the bare slabs gain in DFT.", "check_against_measurements": {"summary": "The works were compared with published values for 30 pairs. The 6 pairs of solid elements, whose values rest on estimated surface energies, were 0.27 J/m² off (root mean square), but the 24 of a metal on a carbide, nitride or boride, mostly measured as liquid drops and then raised by 28% (the median by which the solid metals' calculated surface energies exceed their liquids' measured surface tensions), were 1.3 J/m² too high on average, and their differences hardly beat predicting none (1.15 against 1.26 J/m²). The work functions of 41 faces, nearly all of elements, were 0.31 eV off, and 0.11 eV too low on average. Works between other compounds, and the distance, are unchecked. About a fifth of the library was added after this comparison: most of its magnets, ordered alloys and semimetals, every crystal of over 24 atoms, and those with Pr, Nd or a noble gas.", "properties": {"work of separation": {"bar": "missed, with an error in a change of 1.18 J/m², against a bar of 0.45 and 1.44 for predicting no change", "least_change_taken_as_resolved": "1.45 J/m²"}, "contact potential": {"bar": "missed, with an error in a change of 0.41 eV, against a bar of 0.30 and 0.82 for predicting no change", "least_change_taken_as_resolved": "0.45 eV"}}}, "warnings": ["Nothing tests how far the two crystals would react in time, or whether this interface could be grown. Other faces, endings or oxygen contents can give very different values."], "caution": "Some of these results are doubtful; see the notes after them.", "substrate": {"formula": "NiAl", "space_group": "Pm-3m", "lattice_lengths_A": [2.857, 2.857, 2.857], "face": "(110)", "cells_in_the_ending": 1, "outer_planes_before_relaxing": "NiAl, NiAl at 2.0 Å", "on_the_relaxed_bare_face": "each element's outermost atom lies at a depth of 0.0 Å for Al and 0.2 Å for Ni", "bare_work_function_eV": 4.93}, "film": {"formula": "TiGe2", "space_group": "Fddd", "lattice_lengths_A": [5.016, 8.589, 8.74], "face": "(111)", "cells_in_the_ending": 1, "outer_planes_before_relaxing": "Ge, Ge at 1.0 Å, Ti at 1.3 Å, Ti at 2.3 Å", "on_the_relaxed_bare_face": "each element's outermost atom lies at a depth of 0.0 Å for Ge and 1.1 Å for Ti", "note": "The lattice lengths are the unstrained crystal's, and the bare levels the strained film's.", "bare_work_function_eV": 4.43}, "fit": "5 cells of TiGe₂(111) on 10 of NiAl(110), with [11-2] along [1-1-1], in 115.5 Å² and 210 atoms; the film is strained by −0.8% and −4.0% in the plane and +1.6% along its normal", "values": {"work_of_separation_J_per_m2": 2.17, "shortest_distance_across_A": 2.26, "contact_potential_eV": -0.5}, "standard_errors": {}, "definitions": {"work_of_separation_J_per_m2": "The energy to part the interface into two relaxed slabs, with the film still strained.", "shortest_distance_across_A": "The shortest distance between an atom of the substrate and one of the film.", "contact_potential_eV": "The film's work function less the substrate's, on the bare faces that join."}, "search": ["the learned potential PET-MAD, with D3's dispersion, relaxed 32 placings, and has a work of separation of 2.24 J/m² for this one", "NiAl ends, before relaxing and in one cell of its face, in NiAl, NiAl at 2.0 Å", "TiGe₂ ends, before relaxing and in one cell of its face, in Ge, Ge at 1.0 Å, Ti at 1.3 Å, Ti at 2.3 Å"], "other_endings": [], "bonding": "shortest distance across 2.26 Å (Ge–Ni, the film's atom first); contacts within 1.17 times their covalent radii and 0.7 Å of both atoms' shortest: Ge–Ni 13.9 per nm² at 2.26–2.65 Å, Ge–Al 11.3 per nm² at 2.51–2.82 Å, Ti–Ni 0.9 per nm² at 3.04 Å, Ti–Al 3.5 per nm² at 3.06–3.27 Å", "structure": {"cell_A": [[-5.714, 8.082, 0.0], [-8.572, -8.082, 0.0], [0.0, 0.0, 36.0]], "symbols": "Ni Al Ni Al Ni Al Ni Al Ni Al Ni Al Ni Al Ni Al Ni Al Ni Al Ni Al Ni Al Ni Al Ni Al Ni Al Ni Al Ni Al Ni Al Ni Al Ni Al Ni Al Ni Al Ni Al Ni Al Ni Al Ni Al Ni Al Ni Al Ni Al Ni Al Ni Al Ni Al Ni Al Ni Al Ni Al Ni Al Ni Al Ni Al Ni Al Ni Al Ni Al Ni Al Ni Al Ni Al Ni Al Ni Al Ni Al Ni Al Ni Al Ni Al Ni Al Ni Al Ni Al Ni Al Ni Al Ni Al Ni Al Ni Al Ni Al Ni Al Ge Ge Ti Ti Ge Ge Ge Ge Ti Ti Ge Ge Ge Ge Ti Ti Ge Ge Ge Ge Ti Ti Ge Ge Ge Ge Ti Ti Ge Ge Ge Ge Ti Ti Ge Ge Ge Ge Ti Ti Ge Ge Ge Ge Ti Ti Ge Ge Ge Ge Ti Ti Ge Ge Ge Ge Ti Ti Ge Ge Ge Ge Ti Ti Ge Ge Ge Ge Ti Ti Ge Ge Ge Ge Ti Ti Ge Ge Ge Ge Ti Ti Ge Ge Ge Ge Ti Ti Ge Ge", "substrate_atoms": 120, "positions_from_the_learned_potential_A": [[-11.43, 2.02, 6.67], [-10.0, 0.0, 6.53], [-11.43, -0.0, 8.65], [-10.0, 2.02, 8.59], [-11.43, 2.02, 10.61], [-10.0, -0.0, 10.62], [-11.44, 0.0, 12.62], [-10.0, 2.02, 12.63], [-11.44, 2.03, 14.66], [-10.03, -0.0, 14.6], [-11.42, 0.05, 16.68], [-9.98, 2.06, 16.59], [-8.57, -2.02, 6.67], [-7.14, -4.04, 6.53], [-8.57, -4.04, 8.65], [-7.14, -2.02, 8.59], [-8.57, -2.02, 10.61], [-7.14, -4.04, 10.62], [-8.59, -4.03, 12.66], [-7.15, -2.03, 12.63], [-8.58, -2.01, 14.66], [-7.18, -4.04, 14.65], [-8.66, -4.07, 16.69], [-7.16, -2.03, 16.7], [-8.57, 2.02, 6.67], [-7.14, 0.0, 6.53], [-8.57, -0.0, 8.65], [-7.14, 2.02, 8.59], [-8.57, 2.02, 10.61], [-7.14, -0.0, 10.62], [-8.57, 0.0, 12.61], [-7.13, 2.02, 12.62], [-8.53, 2.0, 14.63], [-7.07, -0.01, 14.61], [-8.54, -0.06, 16.41], [-7.14, 2.02, 16.71], [-2.86, -2.02, 6.67], [-7.14, 4.04, 6.53], [-8.57, 4.04, 8.65], [-7.14, 6.06, 8.59], [-2.86, -2.02, 10.61], [-7.14, 4.04, 10.62], [-8.55, 4.04, 12.63], [-7.13, 6.06, 12.63], [-2.84, -2.03, 14.64], [-7.13, 4.04, 14.66], [-8.55, 4.04, 16.63], [-7.18, 6.13, 16.72], [-5.71, -2.02, 6.67], [-4.29, -4.04, 6.53], [-5.72, -4.04, 8.65], [-4.29, -2.02, 8.59], [-5.71, -2.02, 10.61], [-4.29, -4.04, 10.62], [-5.72, -4.05, 12.62], [-4.29, -2.03, 12.63], [-5.72, -2.05, 14.65], [-9.96, 4.02, 14.59], [-5.64, -4.05, 16.52], [-4.28, -2.06, 16.59], [-5.71, 2.02, 6.67], [-4.29, 0.0, 6.53], [-5.72, -0.0, 8.65], [-4.29, 2.02, 8.59], [-5.71, 2.02, 10.61], [-4.29, -0.0, 10.62], [-5.7, -0.01, 12.62], [-4.29, 2.02, 12.64], [-5.72, 2.02, 14.64], [-4.3, -0.02, 14.63], [-5.69, -0.09, 16.8], [-4.32, 1.97, 16.61], [-5.71, 6.06, 6.67], [-4.29, 4.04, 6.53], [-5.72, 4.04, 8.65], [-4.29, 6.06, 8.59], [-5.71, 6.06, 10.61], [-4.29, 4.04, 10.62], [-5.71, 4.06, 12.64], [-12.85, -2.02, 12.65], [-5.71, 6.06, 14.69], [-4.31, 4.05, 14.67], [-5.82, 4.13, 16.77], [-12.85, -2.0, 16.71], [-2.86, 2.02, 6.67], [-1.43, 0.0, 6.53], [-2.86, -0.0, 8.65], [-1.43, 2.02, 8.59], [-2.86, 2.02, 10.61], [-1.43, -0.0, 10.62], [-2.87, -0.01, 12.61], [-1.43, 2.03, 12.64], [-2.88, 2.03, 14.67], [-1.46, 0.01, 14.56], [-2.85, 0.0, 16.55], [-1.45, 1.96, 16.72], [-11.43, -2.02, 6.67], [-10.0, -4.04, 6.53], [-2.86, 4.04, 8.65], [-10.0, -2.02, 8.59], [-11.43, -2.02, 10.61], [-10.0, -4.04, 10.62], [-2.86, 4.03, 12.64], [-10.01, -2.02, 12.64], [-11.43, -2.02, 14.69], [-10.02, -4.04, 14.66], [-2.86, 4.04, 16.63], [-9.99, -2.03, 16.76], [-8.57, -6.06, 6.67], [-12.86, 0.0, 6.53], [-0.0, -0.0, 8.65], [-7.14, -6.06, 8.59], [-8.57, -6.06, 10.61], [-12.86, -0.0, 10.62], [-8.57, -8.07, 12.61], [-7.15, -6.05, 12.64], [-8.59, -6.05, 14.68], [-12.84, 0.01, 14.62], [-0.07, -0.0, 16.45], [-7.14, -6.01, 16.66], [-2.13, 1.52, 29.47], [-0.1, 0.04, 28.83], [-8.41, -5.52, 28.35], [-2.89, 3.57, 27.5], [-1.91, 1.21, 26.98], [-8.99, -4.26, 26.17], [-7.98, -6.62, 25.79], [-2.47, 2.42, 24.78], [-1.5, 0.07, 24.47], [-8.54, -5.47, 23.54], [-13.33, 0.27, 23.16], [-2.06, 1.18, 22.19], [-10.29, -4.4, 21.91], [-8.11, -6.64, 20.85], [-7.87, -4.16, 20.76], [-1.49, -0.01, 19.39], [-9.83, -5.54, 19.25], [-13.29, 0.28, 18.42], [-11.27, -1.71, 29.47], [-9.24, -3.2, 28.83], [-8.98, -0.67, 28.35], [-12.03, 0.34, 27.5], [-11.05, -2.02, 26.98], [-9.56, 0.59, 26.17], [-8.55, -1.77, 25.79], [-11.61, -0.81, 24.78], [-10.64, -3.17, 24.47], [-9.12, -0.62, 23.53], [-8.2, -2.94, 23.11], [-11.2, -2.02, 22.21], [-10.77, 0.43, 21.74], [-8.71, -1.78, 20.59], [-8.28, 0.7, 20.76], [-10.79, -3.28, 19.66], [-11.08, -0.93, 18.91], [-6.99, -4.02, 18.47], [-6.13, -4.95, 29.47], [-9.81, 1.65, 28.83], [-9.55, 4.18, 28.35], [-6.89, -2.89, 27.5], [-5.91, -5.25, 26.98], [-4.42, -2.64, 26.17], [-9.12, 3.08, 25.79], [-6.47, -4.04, 24.78], [-11.21, 1.68, 24.47], [-9.7, 4.22, 23.53], [-8.77, 1.88, 23.16], [-6.06, -5.3, 22.19], [-5.61, -2.88, 21.74], [-9.28, 3.04, 20.79], [-3.2, -2.49, 20.55], [-11.33, 1.7, 19.48], [-4.27, -3.94, 18.59], [-9.13, 0.64, 18.46], [-6.7, -0.1, 29.47], [-4.67, -1.58, 28.83], [-4.41, 0.95, 28.35], [-7.46, 1.95, 27.5], [-6.48, -0.4, 26.98], [-4.99, 2.21, 26.17], [-3.98, -0.16, 25.79], [-7.04, 0.81, 24.78], [-6.07, -1.55, 24.47], [-4.55, 0.99, 23.55], [-3.62, -1.38, 23.19], [-6.65, -0.52, 22.21], [-6.21, 2.03, 21.81], [-4.2, -0.16, 21.04], [-3.76, 2.3, 20.58], [-6.07, -1.69, 19.53], [-6.27, 0.84, 18.97], [-3.9, -0.34, 18.57], [-7.27, 4.75, 29.47], [-5.24, 3.27, 28.83], [-4.98, 5.8, 28.35], [-2.32, -1.28, 27.5], [-7.05, 4.44, 26.98], [-5.56, 7.06, 26.17], [-4.55, 4.69, 25.79], [-7.61, 5.66, 24.78], [-6.64, 3.3, 24.47], [-5.14, 5.85, 23.52], [-4.2, 3.49, 23.17], [-7.26, 4.4, 22.18], [-6.84, 6.91, 21.79], [-4.73, 4.66, 20.9], [-12.97, -0.93, 20.7], [-6.84, 3.23, 19.54], [-6.48, 5.67, 19.21], [-4.29, 3.71, 18.47]], "relaxed_positions_A": [[-11.43, 2.02, 6.67], [-10.0, 0.0, 6.53], [-11.43, -0.0, 8.65], [-10.0, 2.02, 8.59], [-11.43, 2.02, 10.61], [-10.0, 0.0, 10.62], [-11.43, 0.03, 12.65], [-10.0, 2.04, 12.65], [-11.42, 2.06, 14.7], [-10.01, 0.04, 14.66], [-11.42, 0.1, 16.73], [-9.97, 2.13, 16.66], [-8.57, -2.02, 6.67], [-7.14, -4.04, 6.53], [-8.57, -4.04, 8.65], [-7.14, -2.02, 8.59], [-8.57, -2.02, 10.61], [-7.14, -4.04, 10.62], [-8.58, -4.01, 12.68], [-7.14, -2.01, 12.66], [-8.57, -1.97, 14.71], [-7.15, -4.0, 14.67], [-8.63, -4.01, 16.68], [-7.15, -1.99, 16.74], [-8.57, 2.02, 6.67], [-7.14, 0.0, 6.53], [-8.57, -0.0, 8.65], [-7.14, 2.02, 8.59], [-8.57, 2.02, 10.61], [-7.14, 0.0, 10.62], [-8.58, 0.02, 12.64], [-7.15, 2.04, 12.62], [-8.53, 2.06, 14.67], [-7.09, 0.03, 14.61], [-8.47, 0.02, 16.51], [-7.1, 2.13, 16.68], [-2.86, -2.02, 6.67], [-7.14, 4.04, 6.53], [-8.57, 4.04, 8.65], [-7.14, 6.06, 8.59], [-2.86, -2.02, 10.61], [-7.14, 4.04, 10.62], [-8.56, 4.06, 12.66], [-7.14, 6.08, 12.65], [-2.85, -1.99, 14.71], [-7.11, 4.09, 14.71], [-8.54, 4.1, 16.68], [-7.17, 6.21, 16.76], [-5.71, -2.02, 6.67], [-4.29, -4.04, 6.53], [-5.72, -4.04, 8.65], [-4.29, -2.02, 8.59], [-5.71, -2.02, 10.61], [-4.29, -4.04, 10.62], [-5.71, -4.03, 12.64], [-4.28, -2.01, 12.65], [-5.7, -1.99, 14.72], [-9.97, 4.08, 14.65], [-5.66, -3.97, 16.62], [-4.24, -1.97, 16.75], [-5.71, 2.02, 6.67], [-4.29, 0.0, 6.53], [-5.72, -0.0, 8.65], [-4.29, 2.02, 8.59], [-5.71, 2.02, 10.61], [-4.29, 0.0, 10.62], [-5.71, 0.0, 12.61], [-4.29, 2.05, 12.63], [-5.73, 2.05, 14.58], [-4.29, 0.02, 14.61], [-5.65, -0.04, 16.72], [-4.34, 2.06, 16.48], [-5.71, 6.06, 6.67], [-4.29, 4.04, 6.53], [-5.72, 4.04, 8.65], [-4.29, 6.06, 8.59], [-5.71, 6.06, 10.61], [-4.29, 4.04, 10.62], [-5.72, 4.08, 12.66], [-12.86, -2.0, 12.67], [-5.73, 6.11, 14.71], [-4.32, 4.11, 14.69], [-5.82, 4.21, 16.98], [-12.89, -1.93, 16.7], [-2.86, 2.02, 6.67], [-1.43, 0.0, 6.53], [-2.86, -0.0, 8.65], [-1.43, 2.02, 8.59], [-2.86, 2.02, 10.61], [-1.43, 0.0, 10.62], [-2.86, 0.02, 12.6], [-1.42, 2.05, 12.64], [-2.86, 2.08, 14.64], [-1.47, 0.05, 14.58], [-2.87, 0.05, 16.59], [-1.49, 2.06, 16.75], [-11.43, -2.02, 6.67], [-10.0, -4.04, 6.53], [-2.86, 4.04, 8.65], [-10.0, -2.02, 8.59], [-11.43, -2.02, 10.61], [-10.0, -4.04, 10.62], [-2.86, 4.06, 12.64], [-10.0, -2.0, 12.66], [-11.43, -1.98, 14.72], [-10.03, -3.99, 14.68], [-2.9, 4.12, 16.7], [-9.98, -1.99, 16.74], [-8.57, -6.06, 6.67], [-12.86, 0.0, 6.53], [-0.0, -0.0, 8.65], [-7.14, -6.06, 8.59], [-8.57, -6.06, 10.61], [-12.86, 0.0, 10.62], [-8.56, -8.05, 12.62], [-7.15, -6.03, 12.66], [-8.6, -6.0, 14.72], [-12.85, 0.05, 14.65], [-0.1, 0.1, 16.49], [-7.15, -5.99, 16.7], [-2.12, 1.34, 29.55], [-0.09, -0.15, 28.9], [-8.4, -5.7, 28.43], [-2.88, 3.39, 27.58], [-1.9, 1.03, 27.06], [-8.98, -4.44, 26.25], [-7.97, -6.81, 25.87], [-2.46, 2.24, 24.86], [-1.49, -0.12, 24.54], [-8.55, -5.62, 23.62], [-13.33, 0.1, 23.25], [-2.06, 1.02, 22.28], [-10.29, -4.55, 22.0], [-8.15, -6.78, 20.96], [-7.87, -4.31, 20.84], [-1.56, -0.17, 19.52], [-9.85, -5.71, 19.37], [-13.37, 0.26, 18.5], [-11.26, -1.9, 29.55], [-9.23, -3.38, 28.9], [-8.97, -0.85, 28.43], [-12.02, 0.16, 27.58], [-11.04, -2.2, 27.06], [-9.55, 0.41, 26.25], [-8.54, -1.96, 25.87], [-11.6, -0.99, 24.86], [-10.63, -3.35, 24.54], [-9.13, -0.77, 23.58], [-8.18, -3.09, 23.19], [-11.2, -2.17, 22.27], [-10.82, 0.29, 21.8], [-8.71, -1.94, 20.79], [-8.3, 0.53, 20.78], [-10.73, -3.44, 19.73], [-11.3, -1.16, 18.86], [-7.07, -4.01, 18.53], [-6.12, -5.13, 29.55], [-9.8, 1.47, 28.9], [-9.55, 4.0, 28.43], [-6.88, -3.08, 27.58], [-5.9, -5.44, 27.06], [-4.41, -2.82, 26.25], [-9.11, 2.89, 25.87], [-6.46, -4.22, 24.86], [-11.21, 1.5, 24.54], [-9.7, 4.04, 23.59], [-8.76, 1.72, 23.22], [-6.05, -5.44, 22.27], [-5.63, -3.01, 21.84], [-9.27, 2.87, 20.84], [-3.14, -2.7, 20.65], [-11.43, 1.68, 19.6], [-4.25, -3.93, 18.63], [-9.51, 0.48, 18.5], [-6.69, -0.28, 29.55], [-4.66, -1.76, 28.9], [-4.4, 0.77, 28.43], [-7.45, 1.77, 27.58], [-6.47, -0.59, 27.06], [-4.98, 2.02, 26.25], [-3.97, -0.34, 25.87], [-7.03, 0.63, 24.86], [-6.06, -1.73, 24.54], [-4.55, 0.82, 23.59], [-3.61, -1.55, 23.23], [-6.61, -0.65, 22.26], [-6.19, 1.83, 21.81], [-4.13, -0.38, 20.93], [-3.74, 2.17, 20.7], [-5.99, -1.8, 19.61], [-6.98, 0.41, 18.6], [-4.07, 0.43, 18.56], [-7.26, 4.57, 29.55], [-5.23, 3.09, 28.9], [-4.97, 5.62, 28.43], [-2.31, -1.46, 27.58], [-7.04, 4.26, 27.06], [-5.55, 6.87, 26.25], [-4.54, 4.51, 25.87], [-7.6, 5.47, 24.86], [-6.63, 3.12, 24.54], [-5.14, 5.68, 23.6], [-4.2, 3.32, 23.24], [-7.21, 4.21, 22.27], [-6.84, 6.75, 21.89], [-4.74, 4.52, 20.95], [-13.0, -1.08, 20.74], [-6.8, 3.03, 19.6], [-6.51, 5.5, 19.16], [-4.24, 3.47, 18.55]], "largest_force_eV_per_A": 0.033}, "notes_on_the_results": {"warnings": ["The joined cell has rearranged, moving an atom of Ge in TiGe₂ by 2.0 Å, and another search could end elsewhere."]}, "run_times": ["structure search with the learned potential PET-MAD and D3 (210 atoms): 314 s on 16 vCPUs (AMD EPYC).", "r²SCAN+rVV10 relaxation of a slab in our DFT code, 3 runs (90 to 210 atoms): 154 to 2,005 s each on 16 vCPUs (Intel Xeon).", "r²SCAN+rVV10 single point of a slab in our DFT code (210 atoms): 472 s on 60 vCPUs (Intel Xeon).", "r²SCAN+rVV10 single point of a slab in our DFT code, 2 runs (90 to 120 atoms): 68 to 168 s each on 16 vCPUs (Intel Xeon)."]}